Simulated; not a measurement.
{"series": "The dislocations of Pd, each in its lowest form found", "what_changes": "the dislocation", "about": "These values are gathered from the members' own records, and the series may have further members that aren't given here. A pair of members is compared in the methods that have both. The methods disagree on it if two put it in opposite orders, each by more than any stated margin, and it's otherwise too close to tell if one is within that margin. Signs are counted likewise. A percentage is null where the mean size is within the margin. Agreement between methods doesn't show that they're right.", "quantities": [{"quantity": "the excess energy in that array, in eV for each Å of line", "methods_and_checks": ["Plane-wave PAW DFT, on periodic arrays of dislocations 1 to 4 nm apart. PBEsol relaxed the structures, or RPBE those of Fe, Co and Ni, and the other methods are single points. Three cores were compared with electron micrographs, within a check that failed on semiconductors. r²SCAN makes Al's Lomer core compact, as seen. In PBEsol, Ti's prismatic edge is 7% too narrow, and the partials of Al's 60° dislocation are 24% too far apart (18–36% by other fits, with 30% allowed). Energies, bond lengths and all other cores, including every bcc one, are unchecked."], "members": [{"member": "1/2⟨110⟩ 60° dislocation", "PBEsol": 0.679, "RPBE": 0.528}, {"member": "1/2⟨110⟩ edge dislocation", "PBEsol": 0.73, "RPBE": 0.569}], "agreement": {"margin": 0.005, "RPBE against PBEsol": {"on_each_member's_sign": {"agree": 2, "disagree": 0}, "on_each_pair's_order": {"agree": 1, "disagree": 0}, "mean_difference": -0.156, "mean_absolute_difference_as_percent_of_the_mean_size": 22.1, "mean_absolute_difference_in_changes_between_members_as_percent_of_their_mean_size": 19.6}}}]}